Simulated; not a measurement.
{"formula": "NbGa3", "space_group": "I4/mmm", "property": "Seebeck coefficient against doping and temperature", "of": {"carriers": "electrons"}, "method": {"name": "Boltzmann equation at a constant relaxation time, on r²SCAN's bands with spin–orbit coupling", "program": "The DFT code and BoltzTraP2 26.3.1", "known_error": "In our tests on six undoped semimetals at 300 K, it had the wrong sign in four, and missed the measured coefficients by 9 to 177 μV/K. In later tests with the DFT code on ScAs and WSi₂, whose bands overlap by over 1 eV, it had the right signs, and missed their small coefficients by up to 7 μV/K. Our only test on a doped crystal whose bands overlap by over 0.1 eV in r²SCAN was Cu₃SbSe₄, which is really a semiconductor, and there it missed measured coefficients by up to 340 μV/K."}, "notes": ["BoltzTraP2 interpolated the bands from 801 k-points that symmetry leaves distinct, and misses further points near the edges by about 4 meV.", "Each mass is that of one parabolic band with as many electrons and the same conductivity or Seebeck coefficient. Those are of the electrons alone, and count the undoped crystal's own among them.", "The values without an axis are for grains of all orientations side by side.", "While one sign of carrier conducts, the coefficient depends on how the relaxation time changes with energy, and not on its length. The second set of values has scattering in proportion to the density of states, which in doped crystals missed measurements by more, nearly always falling short, and sometimes had the wrong sign. Among undoped semimetals it had the measured sign in CoSi, NbP, NbAs, TaAs and ScAs, but on r²SCAN's bands not in Fe₂VAl.", "Doping only moves the Fermi level in the static crystal's bands, which is crude at 10²¹ per cm³. Phonon drag and polarons are left out, and whether the crystal can be so doped or so heated isn't calculated."], "caution": "Some of these results are doubtful; see the notes after them.", "values": {"net_doping_per_cm3": [1e+18, 1e+19, 1e+20, 1e+21], "seebeck_coefficient_microvolt_per_K": {"300 K": [-4, -4, -5, -2], "600 K": [3, 2, 1, -8], "900 K": [7, 6, 4, -18]}, "seebeck_coefficient_with_scattering_by_density_of_states_microvolt_per_K": {"300 K": [-21, -22, -25, -15], "600 K": [-30, -30, -32, -21], "900 K": [-25, -25, -26, -18]}, "seebeck_coefficient_by_axis_microvolt_per_K": {"a": {"300 K": [5, 5, 4, 8], "600 K": [16, 16, 15, 8], "900 K": [22, 22, 20, 0]}, "c": {"300 K": [-21, -22, -22, -16], "600 K": [-22, -22, -24, -29], "900 K": [-19, -19, -22, -40]}}, "conductivity_over_relaxation_time_1e18_per_ohm_m_s": {"300 K": [82, 82, 83, 88], "600 K": [85, 85, 85, 89], "900 K": [90, 90, 90, 93]}, "conductivity_over_relaxation_time_by_axis_1e18_per_ohm_m_s": {"a": {"300 K": [82, 82, 82, 72], "600 K": [83, 83, 82, 74], "900 K": [85, 85, 84, 78]}, "c": {"300 K": [82, 82, 85, 120], "600 K": [90, 90, 92, 120], "900 K": [100, 100, 100, 120]}}, "undoped_seebeck_coefficient_microvolt_per_K": {"300 K": -4, "600 K": 3, "900 K": 7}, "undoped_seebeck_coefficient_with_scattering_by_density_of_states_microvolt_per_K": {"300 K": -21, "600 K": -30, "900 K": -25}, "undoped_seebeck_coefficient_by_axis_microvolt_per_K": {"a": {"300 K": 5, "600 K": 16, "900 K": 22}, "c": {"300 K": -21, "600 K": -21, "900 K": -19}}, "undoped_conductivity_over_relaxation_time_1e18_per_ohm_m_s": {"300 K": 82, "600 K": 85, "900 K": 90}, "undoped_conductivity_over_relaxation_time_by_axis_1e18_per_ohm_m_s": {"a": {"300 K": 82, "600 K": 83, "900 K": 85}, "c": {"300 K": 82, "600 K": 90, "900 K": 100}}, "undoped_carriers_of_each_sign_per_cm3": {"300 K": 5e+20, "600 K": 5.7e+20, "900 K": 6.7e+20}, "fermi_level_above_the_conduction_band_bottom_eV": {"300 K": [0.15, 0.15, 0.16, 0.28], "600 K": [0.16, 0.16, 0.17, 0.28], "900 K": [0.16, 0.16, 0.17, 0.29]}, "conductivity_mass_in_electron_masses": {"300 K": [0.35, 0.35, 0.37, 0.52], "600 K": [0.4, 0.41, 0.42, 0.52], "900 K": [0.45, 0.45, 0.46, 0.54]}, "seebeck_mass_in_electron_masses": {"300 K": [0.92, 0.91, 0.89, 0.76], "600 K": [0.92, 0.92, 0.91, 0.83], "900 K": [0.95, 0.95, 0.95, 1.0]}, "highest_power_factor_over_relaxation_time_1e10_W_per_m_K2_s": {"300 K": 0.23, "600 K": 0.6, "900 K": 2.9}, "doping_at_that_power_factor_per_cm3": {"300 K": 3e+20, "600 K": 1e+21, "900 K": 1e+21}, "seebeck_coefficient_at_that_power_factor_microvolt_per_K": {"300 K": -5, "600 K": -8, "900 K": -18}, "overlap_of_these_bands_eV": 0.49}, "structure": {"cell": {"a": 3.791, "c": 8.721}, "sites": [["Nb", "2a", 0, 0, 0], ["Ga", "2b", 0, 0, 0.5], ["Ga", "4d", 0, 0.5, 0.25]], "relaxed_in": "r²SCAN", "starting_structure": "a measured one from the Crystallography Open Database"}, "ground_state": {"method": "r²SCAN", "program": "dft", "energy_above_hull_meV_per_atom": 0, "magnetic_order": "none"}, "notes_on_the_results": {"notes": ["The undoped crystal's own electrons and holes change the coefficient by 10 μV/K or more up to 10²¹ per cm³ at 300 K, up to 10²¹ at 600 K and up to 10²¹ at 900 K, and the second set's often at heavier doping and lower temperature too. Those values, of which some even have their sign reversed, hang on the overlap, and on giving electrons and holes the same relaxation time. HSE06 gives these bands no gap.", "The bands have an overlap of 0.49 eV, against an overlap of 0.53 eV without spin–orbit coupling. A narrow gap or an overlap can change much with the method, and these results with it.", "Within 0.3 eV of their bottom, the conduction bands have minima at a point near k = (0.14, 0.14, 0.89) (8 valleys) and at a point near k = (0.04, 0.03, 0.01) (4 valleys, 0.28 eV higher). Here k is in the reciprocal axes of the conventional cell. Valleys with a barrier of under 15 meV between them count as one.", "If the real crystal has a gap, even HSE06 may leave it too narrow or closed, since the structure was relaxed without one, which can move the bonds that set it.", "The undoped values hang on the overlap, and the coefficient above all on the assumption that electrons and holes have the same relaxation time. At 600 and 900 K the two sets disagree even in its sign, so the bands alone don't settle it.", "The highest power factor is sought among the dopings of 10¹⁷ to 10²¹ per cm³ that give the coefficient the carriers' own sign, and leave the Fermi level within 0.5 eV of the overlap. At 600 and 900 K it is still rising at one of those limits. At 300, 600 and 900 K its coefficient is under 100 μV/K in size, so the carriers' own conduction of heat would leave a poor thermoelectric."]}, "run_times": {"this_property": ["r²SCAN+SOC single point with band energies, 4 runs (4 atoms, 864 k-points): from 10 s (bands at 66 k-points) to 13 s (bands at 247 k-points) on 16 vCPUs (AMD EPYC), summing to 47 s.", "BoltzTraP2, band interpolation and Boltzmann transport (4 atoms, 6 bands, 801 irreducible k-points): 50 s on 4 vCPUs (AMD EPYC).", "BoltzTraP2, band interpolation and search for valleys (4 atoms, 6 bands, 801 irreducible k-points): 41 s on 4 vCPUs (AMD EPYC).", "Together these used 19 vCPU-minutes."]}}